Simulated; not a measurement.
{"fragment": "Al(CH2CHCH2)I2", "formula": "AlC3H5I2", "face": "Ni₂Al₃(10-11)", "about": "Part of a network of reactions for the thermal atomic layer deposition of Ni2Al3 on itself. The slab was cut from the crystal at rev-vdW-DF2's lattice (a = 4.023, c = 4.895 Å), and is 8.5 Å thick, with its lowest 56% of atoms held and Al outermost. In rev-vdW-DF2 it had the lowest surface energy of 27 endings of 9 low-index faces that aren't polar, each in its smallest cell, at chemical potentials midway between those of the film's equilibria with its two neighbouring solids. In rev-vdW-DF2's tests of this slab with Cl, CO and an adatom, a finer k-mesh than the energies' moved an energy of adsorption by up to 0.01 eV (0.9%), a wider cell (where the site was the same) by 0.01 eV (0.9%), and more held layers by 0.04 eV (2.9%), where the percentages are of those energies' mean size.", "method": "Plane-wave PAW DFT. rev-vdW-DF2 made the structures and vibrations, from starts that learned potentials proposed, and r²SCAN+rVV10, optB88-vdW and RPBE are single points on those structures. optB88-vdW is close kin to rev-vdW-DF2, so their agreement shows little, and RPBE has no dispersion, so it binds large fragments too weakly. A star marks what is adsorbed. Each fragment is alone in its cell on a clean face, where a film that grows is crowded and rough. Energies are electronic, with no zero-point energy unless they say so. The slab is Al60Ni30, with its lowest 50 atoms held, in a cell of 1.21 nm² by 27.5 Å, with a dipole correction. Its k-mesh is 2×2 shifted for structures and 3×3 for energies, which are extrapolated from a Gaussian smearing of 0.2 eV. Each energy had a search for lower electronic states. rev-vdW-DF2's also tested for a magnet, and the other methods have spin only where it found one. Free molecules and solids were relaxed in rev-vdW-DF2 too, in cells and meshes of their own, and each method has one cutoff for them and the slab. Atoms count as bonded within 1.22 times the sum of their covalent radii plus 0.1 Å, and hollows of different stacking aren't told apart. Wavenumbers are with the slab held still, so by the reduced mass the stretch of a bond to one of its atoms is too low, by up to about half where that atom is much the lighter.", "search": "The learned potential PET-MAD relaxed 112 starts, which were made by docking it at random sites. It then tried 96 changes to the lowest. Another learned potential relaxed 144 more starts. DFT relaxed 5 of the proposed structures.", "known_errors": ["Against 9 binding energies of H, O and small molecules on Ru, Rh and Ir, derived from measurements, the mean absolute error was 0.33 eV (29% of the mean size) in rev-vdW-DF2, 0.49 (43%) in r²SCAN+rVV10, 0.33 (29%) in optB88-vdW and 0.29 (25%) in RPBE. In rev-vdW-DF2, all of them were too strong. RPBE's error is mostly that of NH₃ and two alkanes, which it binds too weakly or not at all. In rev-vdW-DF2, 7 differences between them of over 0.2 eV (0.61 on average) were 25% off, and 100% had the right sign. So rev-vdW-DF2 missed our pass mark (0.2 eV and 25%, with differences under 50% off and 85% right in sign). Trends between faces are barely tested. No measured case had a halogen, a precursor or a large ligand, or was on Mo or a compound.", "In all 26 whole reactions that were checked against tabulated enthalpies (of metal halides, carbonyls and RuO₄), all four methods put the way from the gaseous precursor to the film too far uphill, by a mean 1.6 to 1.9 eV a molecule (47% to 57% of the mean size). Their spread doesn't show this error, and how it's shared among the steps is unknown.", "A random 75 early fragments were searched again, about three times as hard and from another seed. In rev-vdW-DF2 that found a state over 0.1 eV lower (3% of a mean formation energy) in 6 of them, by at most 0.8 eV. The larger ones among them had had about 50 to 65 starts on PET-MAD, where later ones have 112."], "first_starts_that_became_something_else_on_PET-MAD": {"Al(CH2CHCH2)I* + I*": 30, "Al(CH2CHCH2)* + 2 I*": 18}, "adsorption_energy_eV": {"reaction": "Al(CH2CHCH2)I2(g) → Al(CH2CHCH2)I2*", "rev-vdW-DF2": -3.3, "r²SCAN+rVV10": -3.37, "optB88-vdW": -3.37, "RPBE": -1.98, "range": "1.39 eV, 46% of their mean size (0.07 eV without RPBE)", "signs": "agree"}, "formation_energy_eV": {"reaction": "Al(solid) + 3 CH4(g) + 2 HI(g) → Al(CH2CHCH2)I2* + 4.5 H2(g)", "rev-vdW-DF2": -1.84, "r²SCAN+rVV10": -1.63, "optB88-vdW": -2.16, "RPBE": -0.16, "range": "2.00 eV, 138% of their mean size (0.53 eV without RPBE)", "signs": "agree"}, "desorption": {"about": "Whole, by detailed balance with an ideal gas, assuming that every collision sticks with no barrier, on 15 sites a nm². It may react sooner. The adsorbate's atoms vibrate harmonically on a rigid slab, with imaginary modes and those under 50 cm⁻¹ raised to that, which understates the entropy of what is loosely bound.", "°C": [200, 300, 400], "rev-vdW-DF2_zero_point_change_on_adsorbing_eV": -0.03, "free_energy_of_adsorption_at_10_Pa_eV": {"rev-vdW-DF2": [-1.79, -1.47, -1.15], "r²SCAN+rVV10": [-1.86, -1.54, -1.22], "optB88-vdW": [-1.85, -1.53, -1.22], "RPBE": [-0.46, -0.14, 0.17]}, "log10_rate_constant_per_s": {"rev-vdW-DF2": [-15.4, -9.3, -5.1], "r²SCAN+rVV10": [-16.1, -9.9, -5.6], "optB88-vdW": [-16.1, -9.9, -5.5], "RPBE": [-1.2, 2.4, 4.9], "range": [14.9, 12.3, 10.5], "range_without_RPBE": [0.7, 0.6, 0.5]}}, "in_rev-vdW-DF2": {"bonded": "Al to 1 Al; C to 1 Al (×2); I to 1 Al (×2)", "bonds_to_the_slab_Å": {"Al1–Al(s)": [2.55], "C2–Al(s)": [2.02], "C5–Al(s)": [2.08], "I10–Al(s)": [2.78], "I11–Al(s)": [2.81]}, "own_bonds_Å": {"C2–C5": 1.54, "Al1–C7": 1.99, "C5–C7": 1.54, "Al1–I10": 2.78, "Al1–I11": 2.87}, "bader_charge_e": -2.32, "bader_charges_e": {"Al1": 1.11, "C2": -0.64, "C5": -0.56, "C7": -0.65, "I10": -0.75, "I11": -0.72}, "work_function_eV": {"clean": 3.87, "with_it": 4.26}, "largest_move_of_a_slab_atom_Å": 0.44, "wavenumbers_cm-1": "24 37 45 71 74 84 122 143 163 186 228 255 342 412 536 571 595 648 833 914 982 995 1027 1103 1133 1215 1361 1374 2829 2837 2905 2916 2955", "poses_and_their_eV_above_it_on_the_structures_mesh": [["Al to 1 Al; C to 1 Al (×2); I to 1 Al (×2)", 0.0], ["Al to 2 Al; C to 1 Al (×2); I to 1 Al (×2)", 0.17], ["Al to 1 Al; C to 1 Al; I to 1 Al (×2)", 0.24], ["Al to 1 Al; C to 1 Al; I to 1 Al (×2)", 0.37]], "structure_Å": "Al1 0.00 0.00 2.40; C2 -1.49 -3.19 2.16; H3 -0.40 -3.07 2.35; H4 -1.85 -3.87 2.95; C5 -2.16 -1.81 2.24; H6 -3.24 -1.96 2.48; C7 -1.53 -0.89 3.31; H8 -2.21 -0.07 3.60; H9 -1.27 -1.45 4.22; I10 -0.19 2.74 2.83; I11 2.82 0.12 2.93; Al(s) 0.33 -0.47 -0.09; Al(s) -1.65 -3.93 0.29; Al(s) -2.33 -1.15 0.28; Al(s) -0.34 2.20 0.11; Al(s) 3.04 0.10 0.13"}, "run_times": ["a search for a fragment's poses with the learned potential PET-MAD (101 atoms): 1,057 s on 16 vCPUs (Intel Xeon).", "relaxations with a learned potential, and not DFT (101 atoms): 21 s on one shared H100.", "rev-vdW-DF2 relaxation of a slab, 6 runs (90 to 101 atoms): 31 to 325 s each on 16 vCPUs (AMD EPYC, Intel Xeon).", "rev-vdW-DF2 single point on a slab, with a search for lower electronic states, 3 runs (90 to 101 atoms): 22 to 587 s each on 16 vCPUs (AMD EPYC, Intel Xeon).", "r²SCAN+rVV10 single point on a slab, with a search for lower electronic states, 2 runs (90 to 101 atoms): 164 to 209 s each on 16 vCPUs (AMD EPYC, Intel Xeon).", "optB88-vdW single point on a slab, with a search for lower electronic states, 2 runs (90 to 101 atoms): 123 to 169 s each on 16 vCPUs (Intel Xeon).", "RPBE single point on a slab, with a search for lower electronic states, 2 runs (90 to 101 atoms): 86 to 205 s each on 16 vCPUs (Intel Xeon).", "rev-vdW-DF2 force constants of an adsorbate by finite differences in the DFT code, 2 runs (101 atoms): 480 to 554 s each on 16 vCPUs (AMD EPYC, Intel Xeon)."]}